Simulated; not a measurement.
{"formula": "Y3WB7", "space_group": "Cmcm", "property": "core-level binding energy in X-ray photoemission", "of": {"line": "Y 3d5/2"}, "method": {"name": "HSE06 without the valence electrons' spin–orbit coupling, with a core electron lifted to the Fermi level on one atom in a supercell of 66 atoms, and the valence electrons relaxed (ΔSCF)", "program": "dft", "known_error": "In our tests without moments, this calculation in HSE06 put 15 measured lines of elements past Ti too low by 0.4 to 2.8 eV, so only differences between one element's crystals should be set against measurements."}, "notes": ["The sites of Y are numbered as the structure lists them, and a value without a site is the mean over its atoms.", "The energies are the calculation's own, with no measured line to set their scale. In the supercell, the DFT code's search for a lower state of the electrons was off. Satellites, vibrations and surfaces are left out."], "values": {"binding_energy_from_the_fermi_level_eV": 153.85, "binding_energy_from_the_fermi_level_by_site_eV": {"Y1": 153.84, "Y2": 153.85}, "counted_from": "the Fermi level"}, "structure": {"cell": {"a": 3.468, "b": 15.999, "c": 9.483}, "sites": [["Y", "4c", 0, 0.2436, 0.25], ["Y", "8f", 0, 0.1066, 0.5602], ["W", "4c", 0, 0.0536, 0.25], ["B", "4c", 0, 0.4563, 0.25], ["B", "8f", 0, 0.2724, 0.5337], ["B", "8f", 0, 0.3655, 0.6473], ["B", "8f", 0, 0.4802, 0.5924]], "relaxed_in": "r²SCAN", "starting_structure": "a measured one from the Crystallography Open Database"}, "ground_state": {"method": "r²SCAN", "program": "dft", "energy_above_hull_meV_per_atom": 0, "magnetic_order": "none"}, "notes_on_the_results": {"notes": ["The same calculation in plain r²SCAN gives a mean of 155.26 eV. Part of that difference is the core's own, and alike in all of the element's crystals."]}, "run_times": {"this_property": ["HSE06 single point (22 atoms, 120 k-points): 41 s on 16 vCPUs (AMD EPYC).", "HSE06 ΔSCF core-level binding energy from a ground state and a spin-polarised core-hole run, 2 runs (66 atoms, 36 k-points): 19 to 26 min each on 32 vCPUs (Intel Xeon).", "r²SCAN single point (22 atoms, 108 k-points): 14 s on 16 vCPUs (AMD EPYC).", "r²SCAN ΔSCF core-level binding energy from a ground state and a spin-polarised core-hole run, 2 runs (66 atoms, 36 k-points): 2.4 to 3.5 min each on 16 vCPUs (AMD EPYC).", "Together these used 26 vCPU-hours."]}}